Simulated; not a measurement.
{"formula": "Cu8Au2Ga", "space_group": "P-1", "property": "Bader charges", "method": {"name": "r²SCAN, with Bader's analysis of the density", "program": "our DFT code", "known_error": "In our tests on over 100 crystals, our DFT code's and VASP's mean charges of an element differed by 0.01 e in the median, and by about 0.3 e at most, in perchlorates, where our DFT code's match a calculation with all the electrons."}, "notes": ["Sites are numbered by element in the order of the structure's list, and are given only where an element's atoms differ by 0.05 e or more.", "A Bader charge is not an oxidation state: in a salt it's usually smaller, and in an alloy it also counts how the atoms share the space.", "Our own script averages the atoms' charges, and gives any maximum of the density on a bond between two like atoms of a non-metal or metalloid to those atoms.", "Electrons between the atoms, as in an electride, count as an atom's unless the density has a maximum there.", "The values leave out spin–orbit coupling."], "structure": {"cell": {"a": 4.563, "b": 4.556, "c": 6.969, "alpha": 90.09, "beta": 96.52, "gamma": 99.35}, "sites": [["Cu", "2i", 0.1019, 0.183, 0.3589], ["Cu", "2i", 0.2725, 0.5468, 0.0911], ["Cu", "2i", 0.3666, 0.7409, 0.4587], ["Cu", "2i", 0.4674, 0.91, 0.822], ["Au", "2i", 0.1855, 0.3656, 0.7216], ["Ga", "1a", 0, 0, 0]], "relaxed_in": "r²SCAN", "starting_structure": "a calculated one from the Alexandria database"}, "values": {"mean_charges_e": {"Cu": 0.11, "Au": -0.63, "Ga": 0.35}, "charges_of_unlike_sites_e": {"Cu1": 0.13, "Cu2": 0.12, "Cu3": 0.15, "Cu4": 0.05}, "mean_basin_volumes_Å3": {"Cu": 11.6, "Au": 18.2, "Ga": 12.8}}, "ground_state": {"method": "r²SCAN", "program": "our DFT code", "energy_above_hull_meV_per_atom": 18, "magnetic_order": "none"}, "run_times": {"this_property": ["Our DFT code, r²SCAN single point with Bader charges (11 atoms, 704 k-points): 42 s on 16 vCPUs (AMD EPYC)."]}}